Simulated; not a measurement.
{"formula": "ScRuCuZn", "space_group": "Pmmm", "property": "relaxed structure and formation energy", "method": {"name": "r²SCAN", "program": "dft", "known_error": "On alloys and other crystals with few anions or none in our tests, it missed measured formation enthalpies by 0.05 eV per atom and volumes by 1.5% on average. Its competing phases and elements may have used any of our builds. Put on one zero, their energies agreed within 0.13 meV per atom in nine of ten, but about one magnetic run in fifty ended in another state."}, "notes": ["A learned potential took the relaxation's first steps, and DFT finished it. No distortion of lower symmetry was looked for, except any that an order of spins or orbitals brings, so the crystal may be unstable against one.", "The hull is built from a list of measured and predicted phases of these elements, in the same method. Most of those were relaxed by a learned potential and then loosely by DFT, which in a few left the potential's cell as it was.", "In our tests the cohesive energies of 22 transition metals missed by 0.4 eV per atom on average, and a compound carries its elements' errors in proportion.", "The states at the Fermi level are averaged over about 0.1 eV.", "The formation energy is relative to hcp Sc (ferromagnetic in r²SCAN, unlike the real metal; the moments lower that metal by about 40 meV per Sc atom), hcp Ru, fcc Cu and hcp Zn.", "Our list of phases has no other structure of this formula, so none was compared."], "values": {"formation_energy_eV_per_atom": -0.326, "energy_above_hull_meV_per_atom": 36, "cohesive_energy_eV_per_atom": 4.25, "band_gap_eV": 0.0, "states_at_fermi_level_per_eV_per_atom": 0.2, "unenhanced_sommerfeld_coefficient_mJ_per_K2_per_mol_of_atoms": 0.48, "density_g_per_cm3": 7.9, "volume_Å3_per_atom": 14.45, "magnetic_order": "none", "dimensions_of_bonding": 3, "is_polar": false, "nearest_neighbours_Å": {"Cu–Zn": 2.64, "Sc–Ru": 2.64}, "neighbours": {"Sc": "4 Ru at 2.64 Å, 4 Cu at 2.72 Å and 4 Zn at 2.89 Å [cuboctahedron]", "Ru": "4 Sc at 2.64 Å, 4 Zn at 2.72 Å and 4 Cu at 2.89 Å [cuboctahedron]", "Cu": "4 Zn at 2.64 Å, 4 Sc at 2.72 Å and 4 Ru at 2.89 Å [cuboctahedron]", "Zn": "4 Cu at 2.64 Å, 4 Ru at 2.72 Å and 4 Sc at 2.89 Å [cuboctahedron]"}, "shortest_distances_of_other_pairs_Å": {"Sc–Sc": 3.46, "Ru–Ru": 3.46, "Cu–Cu": 3.46, "Zn–Zn": 3.46}, "lowest_mixture_of_other_formulas": [{"formula": "ScCu4Zn", "space_group": "F-43m", "share_of_atoms": 0.375, "formation_energy_eV_per_atom": -0.23, "structure_is_from": "OQMD"}, {"formula": "ScRuZn2", "space_group": "I4/mmm", "share_of_atoms": 0.365, "formation_energy_eV_per_atom": -0.438, "structure_is_from": "Alexandria"}, {"formula": "ScRu2", "space_group": "P6_3/mmc", "share_of_atoms": 0.202, "formation_energy_eV_per_atom": -0.404, "structure_is_from": "the Materials Project"}, {"formula": "Sc6Ru5Zn", "space_group": "Immm", "share_of_atoms": 0.058, "formation_energy_eV_per_atom": -0.591, "structure_is_from": "Alexandria"}], "energy_above_that_mixture_meV_per_atom": 36}, "structure": {"cell": {"a": 3.458, "b": 3.984, "c": 4.195}, "sites": [["Sc", "1a", 0, 0, 0], ["Ru", "1f", 0.5, 0.5, 0], ["Cu", "1d", 0.5, 0, 0.5], ["Zn", "1g", 0, 0.5, 0.5]], "relaxed_in": "r²SCAN", "before_relaxation": {"source": "a calculated one from the Alexandria database", "space_group": "Pmmm", "cell": {"a": 3.508, "b": 4.022, "c": 4.226}, "sites": [["Sc", "1a", 0, 0, 0], ["Ru", "1f", 0.5, 0.5, 0], ["Cu", "1d", 0.5, 0, 0.5], ["Zn", "1g", 0, 0.5, 0.5]]}}, "notes_on_the_results": {"notes": ["No lower state came from starting with parallel spins.", "Its electrons could fill whole bands, but these overlap the next by at least 1.82 eV."]}, "run_times": {"relaxation_and_ground_state": ["The learned potential PET-MAD, first guess at the structure, which DFT may not use (4 atoms): 11 s on 4 vCPUs (AMD EPYC).", "r²SCAN single point, 4 runs (4 atoms): from 6 s (504 k-points, light settings) to 11 s (504 k-points, spin-polarised, light settings) on 4 vCPUs (AMD EPYC), summing to 36 s.", "r²SCAN relaxation (4 atoms, 672 k-points, 5 steps): 15 s on 4 vCPUs (AMD EPYC).", "r²SCAN relaxation (4 atoms, 3,696 k-points, 5 steps): 17 s on 16 vCPUs (AMD EPYC).", "r²SCAN single point with band energies (4 atoms, 784 k-points, bands at 576 k-points): 14 s on 4 vCPUs (AMD EPYC).", "Together these used 9.6 vCPU-minutes."]}}